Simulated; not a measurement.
{"formula": "ZnSe2O5", "space_group": "Pbcn", "property": "lattice thermal conductivity", "of": {"temperature_K": 600}, "method": {"name": "the phonons' Boltzmann equation with three-phonon, four-phonon and isotope scattering, and wave-like tunnelling between branches, on forces from r²SCAN", "program": "The DFT code, phono3py 4.13 and FourPhonon 1.3, with our own scripts for the force constants", "known_error": "In our test of r²SCAN near 300 K on 7 crystals with such strongly damped phonons, it was typically a factor of 1.4 from the measured value, and mostly too low."}, "notes": ["The crystal is taken as perfectly ordered, and any mixing of its elements on one kind of site, as in a solid solution, would usually lower the conductivity, and greatly if their masses differ widely.", "The conductivity is a mean over directions, for the perfect lattice as it is at 0 K, whether or not that survives to this temperature.", "The force constants were fitted to the forces in 46 randomly displaced supercells, with Born charges found by perturbation theory with r²SCAN.", "The strongest bonds set the cubic forces' share, which says little of a loosely held atom.", "The carriers' medians are weighted by the heat that each mode carries, and that of the free path needn't be the product of the other two. These medians follow whichever modes still carry the heat, so more scattering can raise them.", "Branches are counted from the lowest at each wavevector.", "The phonons' mesh has 147 wavevectors, and a listed mode's share of the heat is that of all its equivalent wavevectors together. The modes nearest Γ also stand for the longer waves that the mesh misses, so their shares, and those of the lowest frequencies, depend on the mesh. The four-phonon rates are sampled at random, so the lifetime and share of a mode that is scattered mostly that way can be far off.", "Tunnelling between branches is in the conductivity, and is left out of the shares of the heat and of the medians.", "The grains' walls are taken to scatter every phonon. The values by axis within one grain have the bulk crystal's tunnelling.", "An element's sites are numbered in the order in which the structure lists them.", "Wavevectors q are in the reciprocal axes of the conventional cell.", "The remaining notes are on the crystal's structure and ground state.", "The gap in r²SCAN is typically 20 to 30% too narrow, by our tests."], "caution": "Some of these results are doubtful; see the notes after them.", "structure": {"cell": {"a": 6.801, "b": 10.436, "c": 6.055}, "sites": [["Zn", "4c", 0, 0.0597, 0.25], ["Se", "8d", 0.1319, 0.3453, 0.0296], ["O", "4c", 0, 0.4309, 0.25], ["O", "8d", 0.1579, 0.0668, 0.5448], ["O", "8d", 0.1951, 0.2097, 0.1569]], "relaxed_in": "r²SCAN", "starting_structure": "a calculated one from the Materials Project"}, "values": {"conductivity_W_per_m_K": 1.3, "conductivity_by_axis_W_per_m_K": {"a": 1.4, "b": 1.2, "c": 1.3}, "isotopically_pure_conductivity_W_per_m_K": 1.3, "conductivity_in_100_nm_grains_W_per_m_K": 1.2, "conductivity_by_axis_within_one_100_nm_grain_W_per_m_K": {"a": 1.3, "b": 1.1, "c": 1.2}, "frequency_below_which_heat_is_carried_in_100_nm_grains_cm-1": {"50%": 53, "90%": 313}, "percent_of_heat_by_the_lowest_three_branches_in_100_nm_grains": 57, "lattice_thermal_diffusivity_mm2_per_s": 0.45, "isochoric_heat_capacity_MJ_per_m3_K": 2.85, "heat_carriers": {"median_free_path_nm": 6.3, "median_speed_km_per_s": 2.1, "median_lifetime_ps": 2.8, "percent_of_heat_capacity_that_carries_half_the_heat": 0.73}, "frequency_below_which_heat_is_carried_cm-1": {"50%": 47, "90%": 217}, "percent_of_heat_by_frequency_cm-1": {"0 to 100": 78, "100 to 200": 11, "200 to 300": 2, "300 to 400": 1, "400 to 500": 1, "500 to 600": 2, "over 600": 5}, "percent_of_heat_by_branch": {"1": 25, "2": 19, "3": 16, "4": 2, "5": 7, "6": 3, "7 to 96": 27}, "modes_that_carry_the_most_heat": [{"branch": 3, "at": "q = (1/7, 0, 0)", "equivalent_wavevectors": 2, "frequency_cm-1": 34, "speed_km_per_s": 4.6, "lifetime_ps": 10.0, "percent_of_heat": 5.4}, {"branch": 3, "at": "q = (0, 0, 1/7)", "equivalent_wavevectors": 2, "frequency_cm-1": 33, "speed_km_per_s": 3.9, "lifetime_ps": 11, "percent_of_heat": 5.0}, {"branch": 1, "at": "q = (1/7, 0, 1/7)", "equivalent_wavevectors": 4, "frequency_cm-1": 22, "speed_km_per_s": 2.1, "lifetime_ps": 20, "percent_of_heat": 4.5}, {"branch": 5, "at": "q = (0, 1/3, 0)", "equivalent_wavevectors": 2, "frequency_cm-1": 53, "speed_km_per_s": 4.6, "lifetime_ps": 3.2, "percent_of_heat": 3.1}, {"branch": 1, "at": "q = (1/7, 1/3, 1/7)", "equivalent_wavevectors": 8, "frequency_cm-1": 33, "speed_km_per_s": 2.1, "lifetime_ps": 4.3, "percent_of_heat": 2.2}, {"branch": 2, "at": "q = (1/7, 1/3, 0)", "equivalent_wavevectors": 4, "frequency_cm-1": 34, "speed_km_per_s": 2.4, "lifetime_ps": 5.2, "percent_of_heat": 2.1}, {"branch": 2, "at": "q = (0, 0, 1/7)", "equivalent_wavevectors": 2, "frequency_cm-1": 23, "speed_km_per_s": 2.8, "lifetime_ps": 8.8, "percent_of_heat": 2.0}, {"branch": 1, "at": "q = (1/7, 0, 0)", "equivalent_wavevectors": 2, "frequency_cm-1": 19, "speed_km_per_s": 2.6, "lifetime_ps": 11, "percent_of_heat": 2.0}], "heat_capacity_weighted_anharmonic_linewidth_percent_of_frequency": 7.8, "cubic_forces_at_classical_thermal_displacements_percent_of_harmonic": 22, "four_phonon_percent_of_heat_carrying_phonons_scattering": 19, "tunnelling_percent_of_conductivity": 45}, "ground_state": {"method": "r²SCAN", "program": "dft", "energy_above_hull_meV_per_atom": 0, "magnetic_order": "none"}, "notes_on_the_results": {"notes": ["The conductivity would be 15% higher without four-phonon scattering, and unchanged in the relaxation-time approximation.", "Our own correction for the longest sound waves, which phono3py's mesh samples poorly, gives 9% of the conductivity.", "Tunnelling isn't calculated again for the mean values without four-phonon scattering, with one isotope of each element and in grains, but is held at 0.58 W/(m K).", "By the fitted force constants, the lowest optical mode at Γ is 52 cm⁻¹, with 60% of its kinetic energy on Se, 27% on O (14% on O1) and 12% on Zn; and the lowest mode of the waves that double the cell, at q = (0, 1/2, 0), is 37 cm⁻¹, moving the atoms mostly along c, with 57% of its kinetic energy on Se, 25% on O and 18% on Zn. Under 40 cm⁻¹ the fit can be off by tens of cm⁻¹, and can hide a weak instability.", "At 600 K its phonons are strongly damped. Heat then also shifts their frequencies, which is left out, and can change the value by a third or more.", "A separate calculation of its harmonic spectrum, by frozen waves, found no imaginary mode at its own wavevectors."]}, "run_times": {"this_property": ["Drawing of randomly displaced supercells: 2 s on 4 vCPUs (AMD EPYC).", "r²SCAN single point, 50 runs: from 8 s (96 atoms, 2 k-points) to 1.9 min (160 atoms, 4 k-points) on 16 vCPUs (AMD EPYC), summing to 22 min.", "r²SCAN DFPT permittivity and Born charges with their ground state (32 atoms, 24 k-points, further k-points of its own for the field's response): 30 s on 16 vCPUs (AMD EPYC).", "phono3py and FourPhonon, phonon Boltzmann transport with three-phonon scattering and randomly sampled four-phonon processes, after a fit of force constants to given forces (32 atoms, 147 three-phonon q-points): 5.6 min on 16 vCPUs (AMD EPYC).", "Together these used 7.5 vCPU-hours."]}}